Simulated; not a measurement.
{"material": "amorphous Al₀.₉Si₀.₁O₁.₅₅ on InSb", "family": "amorphous insulators on silicon, germanium and other cubic channels", "design": {"channel": "InSb", "host": "Al", "guest": "Si", "share": 0.1, "nitrogen": 0}, "what": "one cell of amorphous Al₀.₉Si₀.₁O₁.₅₅", "formula": "Al44O76Si5", "method": "Quenched from the melt with the learned potential PET-MAD, which also gave the vibrations, and relaxed with its cell in r²SCAN (our DFT code). The gap with vibrations is from one snapshot, so its difference from the gap at rest is noisy. A gap is at Γ. It passes over one filled level for every 20 anions, and up to as many empty ones that are spread over fewer than ten atoms. Our DFT code is version 0.2.0, and VASP is version 6.6.1, in our patched build r10. PET-MAD gives forces in two ways, as the gradient of its energy and by a quicker direct prediction, which needn't agree with it. This cell was quenched with the gradient, and the glasses in the method's own check against measurements with the direct forces. The optical permittivity is from r²SCAN in VASP.", "check_against_measurements": {"summary": "This method failed its check, against internal photoemission from one group on 12 channels and photoemission from seven groups on silicon. Between channels, a change in the insulator's conduction edge over the channel's valence edge was 0.68 eV off (root mean square), where 0.5 was allowed and predicting no change gives 0.70. A change of insulator was 0.69 eV off for electrons, against 0.64, and 0.87 for holes, against 0.92. Without silica, both were about twice as far off as predicting no change. Against internal photoemission, the conduction edges of insulators other than silica lay 0.5 eV too low on silicon, on average, and 0.5 eV too high on germanium. Barriers for holes were 0.7 eV too high on average, and Al₂O₃'s and HfO₂'s on silicon 0.9 to 2.3 eV too high. Nine of the alloy channels weren't compared, SiGe among them. The channel's gap, which the barrier for electrons subtracts, is unchecked, as are the density, the permittivity and the bonds.", "properties": {}}, "caveats": ["By our own rule, a cell is partly crystallised if its cations' strongest Bragg peak is over half a perfect crystal's. Glassy ones have 0.15 to 0.4 of it, and some lie between.", "The hybrid's gaps of these glasses can miss those of real films by about 2 eV either way. Silica's is 9.9 eV against a measured 8.9 (Afanas'ev and Stesmans, 2000)."], "quench_ps": 13.8, "partly_crystallised": false, "density_g_cm3": 2.668, "optical_permittivity_zz": 2.455, "gap_ev": {"r2scan": 4.588, "hse06": 5.644, "dielectric_dependent_pbe0": 7.986, "dielectric_dependent_pbe0_with_vibrations": 7.636}, "cations": {"Al": {"anions_around": 4.432, "median_bond_angstrom": 1.804}, "Si": {"anions_around": 4.0, "median_bond_angstrom": 1.631}}, "largest_force_left_ev_angstrom": 0.034, "structure_from_learned_potential": {"lattice_angstrom": [[11.651, 0.0, 0.0], [0.0, 11.651, 0.0], [0.0, 0.0, 11.651]], "sites_fractional": [["Al", 0.1617, 0.4565, 0.9422], ["O", 0.6353, 0.7521, 0.6749], ["O", 0.5681, 0.0358, 0.9899], ["O", 0.8139, 0.1001, 0.9703], ["Al", 0.102, 0.0216, 0.8062], ["Al", 0.0259, 0.2986, 0.8488], ["O", 0.7762, 0.8675, 0.513], ["Al", 0.609, 0.8928, 0.9716], ["Al", 0.3144, 0.5999, 0.7101], ["Al", 0.8535, 0.1269, 0.3887], ["Al", 0.3159, 0.4545, 0.4802], ["O", 0.6144, 0.5223, 0.6259], ["O", 0.6588, 0.2951, 0.5736], ["O", 0.9837, 0.6408, 0.3914], ["O", 0.1192, 0.2909, 0.5379], ["Al", 0.7143, 0.8967, 0.2221], ["Al", 0.446, 0.0719, 0.0812], ["O", 0.0096, 0.5078, 0.5656], ["Al", 0.8639, 0.9606, 0.9269], ["Al", 0.1038, 0.4177, 0.648], ["O", 0.0044, 0.7062, 0.1487], ["Al", 0.1689, 0.2513, 0.3942], ["O", 0.051, 0.1442, 0.1036], ["O", 0.2093, 0.7858, 0.0349], ["O", 0.1398, 0.9345, 0.1736], ["O", 0.6293, 0.9218, 0.3418], ["O", 0.2436, 0.4884, 0.6194], ["Si", 0.6742, 0.947, 0.4691], ["O", 0.4417, 0.5633, 0.7977], ["O", 0.1534, 0.8898, 0.7478], ["O", 0.1193, 0.4133, 0.8032], ["O", 0.2742, 0.5491, 0.9608], ["O", 0.8217, 0.4516, 0.3884], ["Al", 0.0395, 0.2967, 0.1397], ["O", 0.1235, 0.3255, 0.009], ["O", 0.8278, 0.813, 0.2583], ["O", 0.7609, 0.2297, 0.3353], ["O", 0.033, 0.775, 0.914], ["O", 0.8907, 0.2775, 0.1448], ["Al", 0.0021, 0.8205, 0.7701], ["Al", 0.2524, 0.9325, 0.0665], ["O", 0.5413, 0.8012, 0.8772], ["O", 0.6084, 0.3559, 0.7894], ["Al", 0.8884, 0.5463, 0.4725], ["Al", 0.5817, 0.4994, 0.7693], ["Al", 0.3768, 0.5281, 0.0716], ["Si", 0.6311, 0.2471, 0.7048], ["Al", 0.8117, 0.3797, 0.0664], ["Al", 0.501, 0.8199, 0.626], ["Al", 0.2725, 0.8411, 0.6664], ["O", 0.6473, 0.6078, 0.8615], ["O", 0.6023, 0.5653, 0.4196], ["O", 0.1015, 0.1676, 0.8602], ["O", 0.175, 0.7035, 0.53], ["O", 0.8002, 0.644, 0.5441], ["O", 0.4397, 0.3829, 0.5512], ["Al", 0.6473, 0.6505, 0.5518], ["O", 0.8626, 0.5229, 0.0676], ["O", 0.9389, 0.1671, 0.5008], ["Al", 0.9076, 0.082, 0.1297], ["Al", 0.6729, 0.1234, 0.0648], ["O", 0.7304, 0.0762, 0.4673], ["O", 0.9847, 0.2927, 0.698], ["O", 0.1637, 0.9908, 0.9509], ["O", 0.2047, 0.6698, 0.7834], ["Al", 0.9553, 0.7555, 0.2931], ["Al", 0.5809, 0.4271, 0.5082], ["O", 0.5724, 0.9496, 0.5657], ["Al", 0.0554, 0.8385, 0.0558], ["Al", 0.8439, 0.7764, 0.605], ["O", 0.299, 0.498, 0.1909], ["O", 0.7451, 0.1843, 0.7544], ["O", 0.3815, 0.5781, 0.4342], ["O", 0.5391, 0.1855, 0.1337], ["Si", 0.022, 0.2038, 0.5992], ["O", 0.3058, 0.308, 0.4079], ["Al", 0.0812, 0.9961, 0.2984], ["O", 0.3988, 0.9337, 0.6737], ["Al", 0.4045, 0.2443, 0.5003], ["Al", 0.1778, 0.4543, 0.2538], ["O", 0.9893, 0.8164, 0.6107], ["Si", 0.489, 0.6498, 0.3942], ["Si", 0.9868, 0.5733, 0.0939], ["O", 0.158, 0.0962, 0.397], ["O", 0.9442, 0.0639, 0.2835], ["Al", 0.468, 0.0582, 0.6084], ["O", 0.3019, 0.1068, 0.0607], ["Al", 0.7853, 0.227, 0.8869], ["Al", 0.7264, 0.3754, 0.3091], ["O", 0.4015, 0.9176, 0.1112], ["Al", 0.0968, 0.8249, 0.5058], ["O", 0.5258, 0.1588, 0.7024], ["Al", 0.1615, 0.1392, 0.0011], ["O", 0.6916, 0.2709, 0.0024], ["O", 0.376, 0.7279, 0.6543], ["O", 0.0968, 0.0931, 0.646], ["O", 0.5928, 0.3455, 0.3786], ["Al", 0.1057, 0.5894, 0.4759], ["O", 0.0653, 0.5702, 0.9773], ["O", 0.8504, 0.7551, 0.7555], ["Al", 0.6445, 0.2086, 0.441], ["O", 0.4522, 0.6646, 0.0459], ["O", 0.6894, 0.4007, 0.1653], ["O", 0.5322, 0.7428, 0.4925], ["O", 0.0483, 0.4782, 0.1771], ["Al", 0.168, 0.685, 0.9268], ["O", 0.1794, 0.4862, 0.3997], ["O", 0.2159, 0.9133, 0.5355], ["O", 0.4735, 0.7123, 0.2742], ["Al", 0.4772, 0.7811, 0.1457], ["O", 0.7433, 0.8724, 0.907], ["O", 0.7522, 0.0391, 0.1637], ["Al", 0.5726, 0.3328, 0.093], ["O", 0.9383, 0.9403, 0.058], ["O", 0.6162, 0.8394, 0.1146], ["O", 0.1291, 0.3045, 0.2623], ["O", 0.4744, 0.4222, 0.0375], ["Al", 0.5046, 0.6587, 0.9033], ["O", 0.0444, 0.8629, 0.3682], ["Al", 0.7058, 0.7475, 0.8116], ["Al", 0.206, 0.0591, 0.5415], ["O", 0.3283, 0.1344, 0.5758], ["O", 0.8921, 0.3274, 0.917], ["O", 0.9572, 0.9676, 0.8105], ["O", 0.5097, 0.1441, 0.4687]]}, "structure_after_r2scan": {"lattice_angstrom": [[11.696, -0.077, -0.115], [-0.077, 11.635, -0.059], [-0.115, -0.059, 11.636]], "sites_fractional": [["Al", 0.162, 0.4584, 0.9425], ["O", 0.6367, 0.7561, 0.6785], ["O", 0.5673, 0.0329, 0.9873], ["O", 0.8113, 0.0953, 0.9656], ["Al", 0.1009, 0.0196, 0.8067], ["Al", 0.0304, 0.2953, 0.8541], ["O", 0.7766, 0.8737, 0.518], ["Al", 0.605, 0.8892, 0.9679], ["Al", 0.3109, 0.6036, 0.7123], ["Al", 0.8513, 0.1278, 0.3864], ["Al", 0.3149, 0.456, 0.4824], ["O", 0.6149, 0.5263, 0.6268], ["O", 0.6588, 0.3003, 0.5716], ["O", 0.982, 0.6419, 0.3921], ["O", 0.1165, 0.2915, 0.5408], ["Al", 0.7159, 0.8963, 0.2211], ["Al", 0.4492, 0.0682, 0.0806], ["O", 0.0092, 0.5084, 0.5661], ["Al", 0.8622, 0.9561, 0.9237], ["Al", 0.1039, 0.4186, 0.6496], ["O", 0.0039, 0.7051, 0.1492], ["Al", 0.1642, 0.2532, 0.396], ["O", 0.0518, 0.1437, 0.1036], ["O", 0.2125, 0.7852, 0.0395], ["O", 0.1426, 0.9371, 0.1774], ["O", 0.6319, 0.92, 0.3406], ["O", 0.2432, 0.4893, 0.6199], ["Si", 0.6743, 0.9491, 0.4695], ["O", 0.4399, 0.5641, 0.7969], ["O", 0.159, 0.8912, 0.7507], ["O", 0.1206, 0.4119, 0.8032], ["O", 0.276, 0.5494, 0.964], ["O", 0.8186, 0.455, 0.3893], ["Al", 0.0389, 0.2962, 0.1372], ["O", 0.1174, 0.3288, 0.0067], ["O", 0.8266, 0.8111, 0.259], ["O", 0.7602, 0.2322, 0.3353], ["O", 0.036, 0.7737, 0.9134], ["O", 0.8905, 0.2698, 0.1427], ["Al", 0.0086, 0.8163, 0.7694], ["Al", 0.257, 0.9305, 0.0746], ["O", 0.5175, 0.8072, 0.8804], ["O", 0.61, 0.361, 0.7882], ["Al", 0.8871, 0.55, 0.474], ["Al", 0.5784, 0.503, 0.7686], ["Al", 0.3798, 0.524, 0.0734], ["Si", 0.6313, 0.2527, 0.7022], ["Al", 0.8137, 0.3748, 0.0649], ["Al", 0.5018, 0.8231, 0.6305], ["Al", 0.276, 0.8488, 0.6662], ["O", 0.6444, 0.6141, 0.8627], ["O", 0.5992, 0.5684, 0.4203], ["O", 0.1067, 0.1629, 0.8642], ["O", 0.1754, 0.7035, 0.5278], ["O", 0.799, 0.6481, 0.5434], ["O", 0.4411, 0.3858, 0.5498], ["Al", 0.6467, 0.6543, 0.5532], ["O", 0.8652, 0.5179, 0.0658], ["O", 0.9383, 0.1639, 0.501], ["Al", 0.9068, 0.0842, 0.1285], ["Al", 0.6736, 0.121, 0.0614], ["O", 0.7283, 0.0798, 0.4656], ["O", 0.9842, 0.286, 0.7027], ["O", 0.1518, 0.98, 0.9604], ["O", 0.2, 0.6651, 0.7868], ["Al", 0.9548, 0.7541, 0.2898], ["Al", 0.5811, 0.4303, 0.5065], ["O", 0.5729, 0.9524, 0.5643], ["Al", 0.0612, 0.8505, 0.0487], ["Al", 0.8477, 0.7803, 0.6034], ["O", 0.3019, 0.4911, 0.1909], ["O", 0.7428, 0.1864, 0.7503], ["O", 0.3787, 0.5796, 0.4342], ["O", 0.5424, 0.1837, 0.1313], ["Si", 0.0215, 0.2017, 0.6012], ["O", 0.3017, 0.3091, 0.4107], ["Al", 0.0787, 0.9967, 0.2994], ["O", 0.4025, 0.9389, 0.6724], ["Al", 0.4042, 0.246, 0.4994], ["Al", 0.1801, 0.4525, 0.2533], ["O", 0.9933, 0.8165, 0.6098], ["Si", 0.4862, 0.6516, 0.3959], ["Si", 0.9886, 0.5727, 0.0942], ["O", 0.1545, 0.098, 0.3987], ["O", 0.9428, 0.0647, 0.2829], ["Al", 0.4694, 0.0608, 0.6037], ["O", 0.3039, 0.098, 0.0582], ["Al", 0.7867, 0.223, 0.8843], ["Al", 0.7248, 0.3765, 0.308], ["O", 0.406, 0.9174, 0.1181], ["Al", 0.0979, 0.8238, 0.5037], ["O", 0.5242, 0.1658, 0.6973], ["Al", 0.1613, 0.129, 0.0055], ["O", 0.6925, 0.2677, 0.9982], ["O", 0.3737, 0.7326, 0.6598], ["O", 0.098, 0.0922, 0.6468], ["O", 0.5922, 0.3477, 0.376], ["Al", 0.1045, 0.588, 0.4748], ["O", 0.0665, 0.5701, 0.9787], ["O", 0.8567, 0.7512, 0.7532], ["Al", 0.6436, 0.2112, 0.4387], ["O", 0.4572, 0.6597, 0.0496], ["O", 0.6928, 0.3981, 0.1625], ["O", 0.5296, 0.7441, 0.4971], ["O", 0.0497, 0.477, 0.1774], ["Al", 0.1686, 0.6846, 0.9306], ["O", 0.1778, 0.4856, 0.3995], ["O", 0.2156, 0.9152, 0.5361], ["O", 0.472, 0.7148, 0.2766], ["Al", 0.4803, 0.7799, 0.1468], ["O", 0.7387, 0.8667, 0.9032], ["O", 0.7525, 0.0387, 0.1618], ["Al", 0.5751, 0.3301, 0.089], ["O", 0.9362, 0.9405, 0.0564], ["O", 0.618, 0.8376, 0.1118], ["O", 0.1283, 0.3032, 0.2616], ["O", 0.4753, 0.4185, 0.0368], ["Al", 0.501, 0.6623, 0.9042], ["O", 0.0431, 0.8633, 0.3674], ["Al", 0.7167, 0.7415, 0.8085], ["Al", 0.2049, 0.0611, 0.5418], ["O", 0.3295, 0.1354, 0.5731], ["O", 0.8946, 0.3222, 0.9178], ["O", 0.9574, 0.9627, 0.8094], ["O", 0.5083, 0.1469, 0.4647]]}, "run_times": ["r²SCAN and HSE06 on the channel's crystal in our DFT code (8 atoms): 59 s on 16 vCPUs (AMD EPYC).", "melt and quench of the insulator on the channel with PET-MAD, 10 runs (314 atoms): 1,057 to 1,584 s each on 16 vCPUs (AMD EPYC, Intel Xeon).", "r²SCAN relaxation of the stack in our DFT code, 10 runs (314 atoms): 298 to 627 s each on 16 vCPUs (AMD EPYC, Intel Xeon).", "melt, quench and vibrations of the glass with PET-MAD, on its energy's gradient, 6 runs (125 atoms): 4,463 to 4,611 s each on 4 vCPUs (AMD EPYC).", "r²SCAN relaxation of the glass in our DFT code, 6 runs (125 atoms): 143 to 1,448 s each on 16 vCPUs (AMD EPYC, Intel Xeon).", "levels of the glass in our DFT code, once with HSE06 and twice with dielectric-dependent PBE0, 6 runs (125 atoms): 157 to 767 s each on 16 vCPUs (AMD EPYC, Intel Xeon)."]}